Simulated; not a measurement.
{"formula": "LaNi12B6", "space_group": "Cmc2_1", "property": "relaxed structure and ground state", "method": {"name": "MS2", "program": "VASP 6.6.1", "in_general": "The crystal is relaxed with density functional theory in VASP, a plane-wave PAW code, using MS2, a meta-GGA functional, with spin. DFT starts from a learned potential's guess (PET-MAD or PET-OMat) where that lies near the starting structure, and from the starting structure too where the guess goes far. A few collinear magnetic orders are tried wherever a moment survives, and the relaxation keeps the starting symmetry unless such an order lowers it. All this is at 0 K, for perfectly ordered crystals, without zero-point energy, spin–orbit coupling, a Hubbard U or long-range dispersion forces. VASP gives the energies, forces and stresses, and our own optimiser moves the atoms and the cell, with the stress corrected for the finite cutoff. In our tests, runs on one structure settled in states up to 0.17 eV per atom apart, and volumes were up to 8% too small."}, "values": {"volume_Å3_per_atom": 10.07, "density_g_per_cm3": 7.88, "formation_energy_eV_per_atom": -0.289, "band_gap_eV": 0.0, "magnetic_order": "none"}, "structure": {"cell": {"a": 9.519, "b": 7.327, "c": 10.968}, "sites": [["La", "4a", 0, 0.1675, 0.0001], ["Ni", "4a", 0, 0.2215, 0.4006], ["Ni", "4a", 0, 0.4318, 0.5835], ["Ni", "8b", 0.1331, 0.0116, 0.2452], ["Ni", "8b", 0.1324, 0.3294, 0.7638], ["Ni", "8b", 0.1324, 0.341, 0.2254], ["Ni", "8b", 0.182, 0.1887, 0.5628], ["Ni", "8b", 0.1904, 0.466, 0.4328], ["B", "4a", 0, 0.1652, 0.6659], ["B", "4a", 0, 0.4849, 0.3396], ["B", "8b", 0.2064, 0.1927, 0.378], ["B", "8b", 0.2139, 0.4632, 0.614]], "relaxed_in": "MS2", "starting_structure": "a measured one from the Crystallography Open Database", "before_relaxation": {"space_group": "Cmc2_1", "cell": {"a": 9.598, "b": 7.414, "c": 11.075}, "sites": [["La", "4a", 0, 0.1672, 0], ["Ni", "4a", 0, 0.2219, 0.3993], ["Ni", "4a", 0, 0.4324, 0.5837], ["Ni", "8b", 0.1322, 0.0126, 0.2455], ["Ni", "8b", 0.1316, 0.3267, 0.7647], ["Ni", "8b", 0.133, 0.3425, 0.225], ["Ni", "8b", 0.182, 0.1872, 0.5621], ["Ni", "8b", 0.1919, 0.4661, 0.4317], ["B", "4a", 0, 0.167, 0.667], ["B", "4a", 0, 0.486, 0.34], ["B", "8b", 0.205, 0.197, 0.376], ["B", "8b", 0.216, 0.457, 0.614]]}}, "measured": ["Measured at an unlisted temperature: a = 9.598 Å, b = 7.414 Å and c = 11.075 Å (Izvestiya Akademii Nauk SSSR, Neorganicheskie Materialy 26, 2220, 1990; COD 1511616). The relaxed volume is 2.9% smaller. In the measured cell, the relaxed fractional coordinates put every atom within 0.05 Å of its measured place."], "notes_on_the_results": {"notes": ["Relaxed LaNi₁₂B₆: space group Cmc2_1, 38 atoms in the primitive cell, 10.07 Å³ per atom, 7.88 g/cm³", "Neighbours: La has 6 B at 3.04 to 3.26 Å and 18 Ni at 3.05 to 3.34 Å [4 more B at 3.55 to 3.61 Å]. Ni1 has 3 B (2 at 1.99 and 1 at 2.04 Å), 9 Ni at 2.46 to 2.62 Å and 1 La at 3.05 Å. Ni2 has 3 B (2 at 2.08 and 1 at 2.15 Å), 9 Ni at 2.46 to 2.60 Å and 1 La at 3.08 Å [1 more B at 2.70 Å]. Ni3 has 3 B (1 at 2.01, 1 at 2.05 and 1 at 2.09 Å), 8 Ni at 2.42 to 2.68 Å and 2 La at 3.18 and 3.34 Å. Ni4 has 4 B at 1.99 to 2.06 Å, 8 Ni at 2.45 to 2.60 Å and 1 La at 3.12 Å. Ni5 has 3 B (1 at 2.04, 1 at 2.07 and 1 at 2.12 Å), 9 Ni at 2.42 to 2.60 Å and 1 La at 3.05 Å. Ni6 and Ni7 have 4 B at 2.00 to 2.11 Å, 7 Ni at 2.45 to 2.68 Å and 2 La at 3.19 to 3.32 Å [more Ni from 3.31 Å]. B1, B2, B3 and B4 have 7 Ni at 1.99 to 2.15 Å and 1 La at 3.04 to 3.26 Å.", "Formation energy: −0.289 eV per atom, from double hcp La (space group P6_3/mmc), ferromagnetic fcc Ni (space group Fm-3m) and α-rhombohedral B (space group R-3m).", "Magnetism: no moments. No lower state came from starting with parallel or opposed spins. A search that included doubled cells couldn't be completed, so moments that survive only in one would have been missed.", "Band gap (MS2): none, so it is a metal. The density of states at the Fermi level, averaged over about 0.1 eV, is 0.45 per eV per atom."]}, "run_times": {"this_calculation": ["The learned potential PET-OMat, first guess at the structure, which DFT may not use (38 atoms): 15 s on 4 vCPUs (AMD EPYC).", "VASP, MS2 single point, 10 runs (38 atoms): from 24 min (16 k-points, spin-polarised, light settings) to 5.5 h (72 k-points, spin-polarised, light settings) on 16 vCPUs, summing to 19 h.", "The learned potential PET-OMat, finite-difference Hessian to precondition DFT's relaxation (38 atoms): 12 s on 4 vCPUs (AMD EPYC).", "VASP, MS2 relaxation (38 atoms, 48 k-points, 5 steps): 81 min on 16 vCPUs (Intel Xeon).", "VASP, MS2 single point, unfinished (76 atoms, 36 k-points, spin-polarised, light settings): 6.0 h on 16 vCPUs (AMD EPYC).", "VASP, MS2 single point with band energies (38 atoms, 144 k-points, bands at 70 k-points): 1.8 h on 32 vCPUs (AMD EPYC).", "Together these used 487 vCPU-hours."]}}